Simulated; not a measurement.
{"formula": "Ba2PtAu6Zn", "space_group": "C2/m", "property": "Mössbauer parameters", "of": {"nucleus": "197Au"}, "method": {"name": "r²SCAN", "program": "dft", "known_error": "Those of linear gold(I) were 11 to 38% too small, and those of square-planar gold(III) up to 1.9 mm/s off, most of all where the measured one is near zero."}, "notes": ["Spin–orbit coupling is left out, which can move the gradients at and beside Pt and Au. In our tests it moved some heavy elements' by next to nothing, and Bi's in Bi₂Se₃ by over half.", "The line was fitted to shifts from −1.47 to +2.45 mm/s, so one outside that range may be further off."], "values": {"sites": {"Au1": {"isomer_shift_mm_per_s": null, "quadrupole_splitting_mm_per_s": -3.35, "Vzz_1e21_V_per_m2": -31.2, "asymmetry": 0.28, "Vzz_axis": "at 33° to its shortest bond (to Zn)"}, "Au2": {"isomer_shift_mm_per_s": null, "quadrupole_splitting_mm_per_s": -3.25, "Vzz_1e21_V_per_m2": -30.4, "asymmetry": 0.18, "Vzz_axis": "at 27° to its shortest bond (to Zn)"}}}, "structure": {"cell": {"a": 13.024, "b": 5.623, "c": 9.016, "beta": 132.53}, "sites": [["Ba", "4i", 0.2698, 0, 0.8207], ["Pt", "2a", 0, 0, 0], ["Au", "4i", 0.2517, 0, 0.3788], ["Au", "8j", 0.0184, 0.2453, 0.2806], ["Zn", "2d", 0, 0.5, 0.5]], "relaxed_in": "r²SCAN", "starting_structure": "a calculated one from the Alexandria database"}, "ground_state": {"method": "r²SCAN", "program": "dft", "energy_above_hull_meV_per_atom": 97, "magnetic_order": "none"}, "notes_on_the_results": {"notes": ["The parameters are for atoms at rest. Velocities are for the γ ray of 77.3 keV. The splitting has the sign of eQVzz, for the ground level's tabulated quadrupole moment Q of +547 mb (Stone, IAEA, INDC(NDS)-0833, 2021). A site's number counts its element's sites in the structure's order.", "At Au1 the isomer shift comes out as +4.16 mm/s.", "At Au2 the isomer shift comes out as +3.36 mm/s.", "By Löwdin's projections in the DFT code, Au1's d orbitals hold 9.73 electrons, and dxy + dx²−y² − (dxz + dyz)/2 − dz² is +0.06, with z along the axis of Vzz; Au2's d orbitals hold 9.72 electrons, and dxy + dx²−y² − (dxz + dyz)/2 − dz² is +0.05, with z along the axis of Vzz. These counts move charge from anions to cations, so they compare only between sites with like neighbours, and to about 0.03 electron. A positive imbalance makes Vzz more positive, but uneven p orbitals, which aren't counted, often outweigh it.", "The isomer shift is against a source in Pt, from the density at the nucleus by a straight line that is fitted to the measured shifts of 12 sites. It misses those by nearly a fifth of their range, so the shift isn't given as a value."]}, "run_times": {"this_property": ["r²SCAN single point with electric field gradients (10 atoms, 1,792 k-points): 2.7 min on 16 vCPUs (Intel Xeon).", "r²SCAN single point with electric field gradients on a coarser k-mesh as a check (10 atoms, 768 k-points): 4.0 min on 4 vCPUs (Intel Xeon).", "r²SCAN single point (10 atoms, 360 k-points): 13 s on 16 vCPUs (AMD EPYC).", "Together these used 63 vCPU-minutes."]}}